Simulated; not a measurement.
{"formula": "Sr2Ag(AsO4)2", "space_group": "C2/m", "property": "band gap", "method": {"name": "HSE06, without phonons or spin–orbit coupling", "program": "dft", "known_error": "We have no test on such magnets, and in our tests on 44 magnetic insulators of 3d metals HSE06 missed the measured gap by 0.7 eV on average."}, "notes": ["Whether the gap is direct is judged in the zone of the magnetic cell, which is twice as large as the crystal's primitive cell and folds its bands.", "The remaining notes are on the crystal's structure and ground state.", "r²SCAN can choose the wrong magnetic order, or give one to a crystal that really has none."], "values": {"band_gap_eV": 2.22, "gap_type": "indirect", "least_direct_gap_eV": 2.36, "sizes_of_the_largest_moments_within_atomic_spheres_μB": {"Ag": 0.52}}, "structure": {"cell": {"a": 12.043, "b": 5.409, "c": 6.699, "beta": 108.06}, "sites": [["Ag", "2a", 0, 0, 0], ["Sr", "4i", 0.3319, 0, 0.2792], ["As", "4i", 0.3494, 0, 0.7798], ["O", "4i", 0.216, 0, 0.6024], ["O", "4i", 0.4536, 0, 0.6644], ["O", "8j", 0.142, 0.2522, 0.0565]], "relaxed_in": "r²SCAN", "starting_structure": "a calculated one, made by putting other elements into a structure from the Materials Project or the Crystallography Open Database and relaxing it with the learned potential PET-OMat"}, "ground_state": {"method": "r²SCAN", "program": "dft", "energy_above_hull_meV_per_atom": 21, "band_gap_eV": 0.82, "magnetic_order": "antiferromagnetic"}, "run_times": {"this_property": ["HSE06 single point with band energies (26 atoms, 18 k-points, bands at 7 k-points, spin-polarised): 3.0 min on 16 vCPUs (AMD EPYC)."]}}